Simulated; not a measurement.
{"material": "amorphous SiO₂/largely crystalline HfO₂ with an oxide layer of 75% Th and 25% Ge", "family": "dipole layers between amorphous silica and largely crystalline hafnia", "design": {"dopant": "Ge", "codopant": "Th", "share": 75}, "added_cations_1e14_per_cm2": {"Ge": 1.81, "Th": 5.44}, "method": "Learned potentials made this structure. NEP89 quenched the two films, and PET-MAD relaxed them, and then, with every mass set to 25 u, melted the middle of the stack at 5000 K, held it at 3200 K for 4.5 ps, cooled it to 1400 K in 9 ps and then to 100 K, and relaxed it. r²SCAN at 500 eV (PAW, Γ point, dipole correction) then relaxed it for up to 12 steps, towards 0.12 eV/Å. Atoms tagged 0 stayed where the potentials put them, and those tagged 2 moved as one body. The undoped stacks' and crystalline oxides' values were calculated beforehand in the DFT code, with the same PAW files. A threshold shift is the vacuum step of a blank, which is the same stack with a layer of HfO₂, less this stack's.", "check_against_measurements": "This method missed its check: for six elements, differences between mean shifts were 0.32 V off, where 0.25 was allowed and predicting no change gives 0.44. That supports a large change's direction, and not its size. The other quantities are unchecked. No measured shift was compared for Ge. No measured shift was compared for Th.", "limits": "There is no silicon channel, gate metal or fixed charge, and the layer was put at the interface by hand. The potentials have no explicit long-range electrostatics. PET-MAD's energies favour large dipoles more than r²SCAN's do, so it probably exaggerates differences between layers. The slab's free faces can set its gap. The melt's height is fixed by an assumed volume for each oxide, which the added thickness mostly repeats.", "note": "This is one small glass. Its step scatters from glass to glass by 0.6 to 1.2 V, depending on the layer, so only the mean of many is a prediction. A state's shares are as the DFT code divides it among the atoms, and another division would give other shares.", "zero_of_the_shifts": "The blank only adds HfO₂ to HfO₂, which should shift nothing, yet its vacuum step lies 0.26 ± 0.05 V from that of the stack with no layer, for an unknown cause. So the zero of these shifts is unsure by about that much, and those from the blank were mostly more negative than the measured ones.", "threshold_shift_of_all_cells_V": {"mean": -0.305, "standard_error": 0.062, "cells": 126, "mean_from_the_stack_with_no_layer": -0.036}, "r2SCAN": {"vacuum_step_hafnia_less_silica_eV": -1.363, "slab_gap_eV": 4.248, "highest_filled_state_shares": {"O": 0.87, "Si": 0.0, "Hf": 0.01, "Ge": 0.0, "Th": 0.11}, "lowest_empty_state_shares": {"O": 0.41, "Si": 0.0, "Hf": 0.56, "Ge": 0.01, "Th": 0.02}, "threshold_shift_V": -0.498, "largest_force_left_eV_per_angstrom": 0.117, "dopants": {"Ge": {"effective_coordination_number": 3.94, "oxygen_bond_angstrom": 1.753, "share_of_its_oxygens_on_Si": 0.0, "share_of_its_oxygens_on_Hf": 0.5}, "Th": {"effective_coordination_number": 5.39, "oxygen_bond_angstrom": 2.323, "share_of_its_oxygens_on_Si": 0.17, "share_of_its_oxygens_on_Hf": 0.48}}, "Si_O_Si_bridges": 46, "oxygens_on_one_Si": 4, "O_O_bonds": 0}, "structure_from_the_learned_potentials": {"cell_angstrom": [10.5, 10.5, 30.0], "elements": "O O O O Si O Si O O O O O Si O O Si Si Si O Si Si O O O Si O Si O O Si O O O Si O O O O O Si Si O O Si O O O O O Si Si O O O O O O Si Si O Si O O O Si Si O O Si O O Si O Hf Hf O O O O O O O O O O O O Hf O O Hf Hf O O O Hf Hf O O Hf O Hf Hf O Hf Hf Hf Hf O O Hf O Hf O O O O O O O O O O Hf O O O O Hf Hf Hf Hf O O O O Hf O Hf O O Hf O O O Ge O Th O O O O O Th Th Ge Th O O O O O O O Th O O Th", "tags": "010011110010000101000110111100010010000011101100100010111111000110101101212112222211122112221222111211121121112222121111211121222112122222212111111111111111111111111111", "positions_angstrom": [[7.958, 3.794, 7.833], [6.061, 8.462, 10.227], [5.118, 6.359, 5.533], [9.864, 5.05, 6.282], [2.834, 9.903, 9.697], [0.068, 10.3, 10.135], [3.342, 4.217, 11.345], [6.262, 10.078, 12.171], [9.252, 0.925, 7.984], [0.346, 1.408, 5.851], [3.051, 5.686, 12.024], [6.62, 9.999, 7.847], [1.799, 3.466, 8.795], [5.679, 4.941, 7.622], [5.818, 0.955, 5.674], [3.485, 6.85, 13.157], [1.825, 1.175, 6.529], [5.884, 8.509, 11.858], [1.164, 7.209, 6.74], [4.845, 2.131, 6.225], [5.746, 4.946, 5.989], [6.485, 3.583, 9.88], [8.583, 6.687, 16.102], [1.703, 10.051, 6.534], [1.508, 2.022, 11.043], [2.095, 7.443, 13.865], [7.954, 6.298, 11.994], [9.251, 6.337, 12.94], [5.318, 7.782, 7.862], [0.31, 5.913, 7.314], [3.46, 8.271, 6.188], [4.292, 6.264, 14.428], [8.858, 8.914, 9.013], [5.643, 9.071, 8.796], [2.31, 9.114, 11.035], [2.117, 8.838, 8.613], [7.311, 4.863, 5.524], [4.976, 3.59, 5.473], [1.847, 2.175, 7.817], [2.095, 8.552, 7.015], [9.343, 7.46, 9.589], [0.322, 9.525, 12.662], [8.045, 0.548, 10.368], [9.296, 1.217, 6.355], [0.76, 2.946, 9.936], [3.095, 4.031, 9.697], [4.357, 10.012, 9.114], [9.771, 6.56, 8.339], [7.263, 4.829, 12.081], [6.4, 3.652, 8.306], [5.002, 7.804, 6.262], [8.697, 2.614, 5.779], [0.361, 1.551, 12.052], [8.28, 0.032, 5.805], [2.454, 0.942, 10.2], [6.852, 2.186, 12.064], [0.06, 7.728, 10.644], [9.151, 10.48, 9.315], [7.42, 0.686, 11.876], [8.263, 6.607, 10.423], [6.719, 10.214, 6.21], [3.318, 1.574, 5.951], [5.481, 2.404, 7.735], [10.15, 9.317, 18.73], [10.224, 0.504, 13.076], [8.514, 4.124, 6.336], [4.84, 3.865, 11.808], [6.064, 8.851, 5.585], [6.384, 3.621, 11.476], [6.971, 7.496, 12.496], [1.253, 4.799, 8.046], [0.69, 9.121, 11.125], [6.339, 2.397, 22.704], [8.859, 9.37, 20.334], [7.804, 2.394, 24.096], [8.561, 0.772, 16.581], [10.218, 4.132, 20.798], [1.086, 5.897, 22.707], [1.087, 9.401, 22.703], [1.089, 2.4, 22.713], [9.062, 9.41, 22.506], [3.85, 7.651, 24.462], [7.425, 9.354, 18.626], [2.425, 7.58, 20.499], [5.239, 0.702, 17.158], [6.656, 4.142, 24.526], [3.813, 9.411, 22.507], [1.003, 0.542, 19.119], [2.188, 9.394, 18.796], [3.849, 4.149, 24.473], [5.226, 7.645, 22.997], [7.809, 5.894, 24.095], [4.431, 8.01, 12.406], [1.412, 7.65, 24.516], [9.065, 2.398, 22.514], [5.22, 0.647, 22.996], [6.255, 4.086, 19.108], [4.782, 2.557, 18.83], [7.311, 2.341, 18.872], [10.47, 0.65, 22.998], [4.977, 0.731, 20.778], [6.192, 7.689, 19.254], [3.506, 9.349, 20.411], [6.662, 7.645, 24.522], [3.585, 5.853, 20.395], [6.15, 0.63, 19.085], [7.809, 9.398, 24.092], [3.554, 2.396, 20.472], [10.206, 0.626, 20.772], [1.261, 3.693, 17.039], [2.559, 5.897, 24.092], [6.336, 9.396, 22.707], [2.557, 2.398, 24.101], [9.096, 4.149, 24.47], [4.976, 4.145, 20.842], [1.405, 0.647, 24.525], [2.424, 4.153, 20.582], [3.934, 4.269, 16.435], [10.288, 5.864, 18.833], [7.718, 4.185, 20.517], [9.096, 0.646, 24.471], [10.241, 7.642, 20.775], [4.973, 5.924, 18.879], [8.958, 5.911, 20.39], [6.653, 0.647, 24.522], [2.206, 2.295, 18.924], [3.847, 0.65, 24.469], [1.408, 4.151, 24.527], [10.474, 7.65, 22.994], [8.791, 2.363, 20.353], [1.058, 7.6, 18.921], [10.473, 4.146, 23.002], [7.695, 7.68, 20.625], [9.063, 5.9, 22.51], [9.101, 7.651, 24.463], [3.816, 5.895, 22.51], [2.558, 9.402, 24.091], [3.814, 2.402, 22.515], [5.221, 4.143, 23.001], [2.43, 0.596, 20.658], [6.337, 5.893, 22.71], [1.017, 4.16, 19.044], [4.94, 7.584, 20.89], [1.261, 0.766, 16.998], [10.114, 2.406, 18.775], [4.854, 10.132, 15.794], [8.609, 0.479, 12.979], [8.154, 9.215, 16.298], [4.949, 9.307, 19.024], [6.733, 4.347, 17.027], [2.35, 5.835, 18.672], [3.523, 0.625, 15.133], [10.06, 8.635, 15.215], [10.015, 2.383, 16.254], [10.427, 6.297, 14.748], [7.311, 5.954, 16.988], [3.306, 2.32, 16.864], [9.924, 4.246, 15.056], [1.482, 7.498, 16.813], [2.426, 3.015, 11.954], [6.341, 9.641, 15.09], [6.15, 7.324, 17.036], [7.695, 0.555, 20.526], [7.577, 6.03, 18.783], [3.798, 6.432, 16.593], [3.807, 8.75, 16.145], [0.256, 0.84, 14.551], [1.659, 9.465, 15.432]]}, "structure_after_r2SCAN": {"cell_angstrom": [10.5, 10.5, 30.0], "elements": "O O O O Si O Si O O O O O Si O O Si Si Si O Si Si O O O Si O Si O O Si O O O Si O O O O O Si Si O O Si O O O O O Si Si O O O O O O Si Si O Si O O O Si Si O O Si O O Si O Hf Hf O O O O O O O O O O O O Hf O O Hf Hf O O O Hf Hf O O Hf O Hf Hf O Hf Hf Hf Hf O O Hf O Hf O O O O O O O O O O Hf O O O O Hf Hf Hf Hf O O O O Hf O Hf O O Hf O O O Ge O Th O O O O O Th Th Ge Th O O O O O O O Th O O Th", "tags": "010011110010000101000110111100010010000011101100100010111111000110101101212112222211122112221222111211121121112222121111211121222112122222212111111111111111111111111111", "positions_angstrom": [[7.958, 3.794, 7.833], [6.105, 8.459, 10.209], [5.118, 6.359, 5.533], [9.864, 5.05, 6.282], [2.842, 9.905, 9.691], [0.118, 10.28, 10.076], [3.382, 4.18, 11.254], [6.32, 10.052, 12.151], [9.252, 0.925, 7.984], [0.346, 1.408, 5.851], [3.072, 5.695, 11.758], [6.62, 9.999, 7.847], [1.799, 3.466, 8.795], [5.679, 4.941, 7.622], [5.818, 0.955, 5.674], [3.516, 6.753, 12.965], [1.825, 1.175, 6.529], [5.971, 8.476, 11.845], [1.164, 7.209, 6.74], [4.845, 2.131, 6.225], [5.746, 4.946, 5.989], [6.498, 3.558, 9.874], [8.833, 6.227, 15.984], [1.703, 10.051, 6.534], [1.535, 2.013, 11.031], [2.136, 7.372, 13.604], [8.018, 6.235, 11.971], [9.328, 6.173, 12.884], [5.318, 7.782, 7.862], [0.31, 5.913, 7.314], [3.46, 8.271, 6.188], [4.211, 5.947, 14.172], [8.858, 8.914, 9.013], [5.643, 9.071, 8.796], [2.334, 9.116, 11.03], [2.117, 8.838, 8.613], [7.311, 4.863, 5.524], [4.976, 3.59, 5.473], [1.847, 2.175, 7.817], [2.095, 8.552, 7.015], [9.343, 7.454, 9.578], [0.253, 9.433, 12.569], [8.1, 0.554, 10.377], [9.296, 1.217, 6.355], [0.772, 2.952, 9.944], [3.144, 3.952, 9.627], [4.357, 10.012, 9.114], [9.771, 6.56, 8.339], [7.256, 4.806, 12.068], [6.4, 3.652, 8.306], [5.002, 7.804, 6.262], [8.697, 2.614, 5.779], [0.42, 1.497, 12.045], [8.28, 0.032, 5.805], [2.481, 0.947, 10.185], [6.86, 2.161, 12.066], [0.107, 7.687, 10.572], [9.178, 10.474, 9.309], [7.458, 0.678, 11.875], [8.285, 6.571, 10.4], [6.719, 10.214, 6.21], [3.318, 1.574, 5.951], [5.481, 2.404, 7.735], [10.408, 8.718, 18.487], [10.267, 0.419, 13.028], [8.514, 4.124, 6.336], [4.85, 3.828, 11.784], [6.064, 8.851, 5.585], [6.397, 3.59, 11.468], [7.082, 7.475, 12.468], [1.253, 4.799, 8.046], [0.712, 9.08, 11.061], [6.631, 1.783, 22.44], [9.12, 8.772, 20.072], [8.096, 1.781, 23.832], [8.715, 0.199, 16.405], [10.488, 3.541, 20.57], [1.378, 5.283, 22.443], [1.378, 8.788, 22.439], [1.381, 1.786, 22.449], [9.354, 8.796, 22.242], [4.142, 7.037, 24.198], [7.662, 8.752, 18.368], [2.684, 6.983, 20.253], [5.467, 0.127, 16.916], [6.948, 3.529, 24.262], [4.105, 8.798, 22.243], [1.267, -0.045, 18.881], [2.427, 8.786, 18.541], [4.14, 3.535, 24.209], [5.518, 7.032, 22.733], [8.101, 5.28, 23.831], [4.52, 7.932, 12.353], [1.703, 7.036, 24.252], [9.356, 1.784, 22.25], [5.512, 0.034, 22.732], [6.51, 3.488, 18.848], [5.001, 2.04, 18.521], [7.55, 1.741, 18.636], [10.762, 0.036, 22.734], [5.263, 0.155, 20.493], [6.447, 7.088, 19.006], [3.758, 8.744, 20.148], [6.954, 7.031, 24.258], [3.853, 5.259, 20.143], [6.414, 0.019, 18.796], [8.101, 8.785, 23.828], [3.837, 1.806, 20.2], [10.474, 0.023, 20.526], [1.456, 3.142, 16.823], [2.85, 5.283, 23.828], [6.628, 8.783, 22.443], [2.849, 1.785, 23.837], [9.388, 3.535, 24.206], [5.265, 3.537, 20.588], [1.696, 0.033, 24.261], [2.704, 3.567, 20.364], [4.158, 3.805, 16.105], [10.513, 5.257, 18.592], [7.981, 3.588, 20.26], [9.388, 0.033, 24.207], [10.511, 7.033, 20.515], [5.22, 5.313, 18.614], [9.198, 5.309, 20.139], [6.945, 0.034, 24.258], [2.438, 1.733, 18.706], [4.138, 0.036, 24.205], [1.7, 3.537, 24.263], [10.766, 7.036, 22.73], [9.026, 1.758, 20.124], [1.276, 7.008, 18.688], [10.764, 3.533, 22.738], [7.957, 7.083, 20.372], [9.355, 5.286, 22.246], [9.392, 7.037, 24.199], [4.108, 5.281, 22.246], [2.849, 8.788, 23.827], [4.105, 1.788, 22.251], [5.513, 3.53, 22.737], [2.714, -0.004, 20.393], [6.629, 5.279, 22.446], [1.278, 3.582, 18.852], [5.211, 6.973, 20.633], [1.439, 0.273, 16.824], [10.34, 1.853, 18.578], [4.97, 9.616, 15.556], [8.652, 0.495, 12.98], [8.222, 8.682, 15.999], [5.188, 8.692, 18.762], [7.128, 3.717, 16.766], [2.585, 5.254, 18.445], [3.658, 0.155, 14.928], [10.204, 8.188, 15.049], [10.011, 1.989, 16.184], [10.628, 5.855, 14.614], [7.558, 5.374, 16.746], [3.469, 1.876, 16.59], [9.984, 3.826, 14.927], [1.634, 6.867, 16.538], [2.442, 3.03, 11.929], [6.401, 9.098, 14.77], [6.363, 6.718, 16.762], [7.959, -0.056, 20.264], [7.799, 5.435, 18.542], [3.973, 5.941, 16.38], [3.911, 8.266, 15.954], [0.372, 0.622, 14.489], [1.744, 9.066, 15.284]]}, "run_times": ["melt and quench of 2 cells with the learned potential PET-MAD, 64 runs (168 atoms): 3,576 to 6,918 s each on 4 vCPUs (AMD EPYC, Intel Xeon).", "r²SCAN relaxation, 127 runs (168 atoms): 183 to 1,219 s each on 16 vCPUs (AMD EPYC, Intel Xeon).", "HSE06 single point, 4 runs (168 atoms): 518 to 1,259 s each on 16 vCPUs (AMD EPYC, Intel Xeon)."]}